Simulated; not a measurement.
{"formula": "Sc3P2", "space_group": "Pnma", "property": "Bader charges", "method": {"name": "r²SCAN, with Bader's analysis of the density", "program": "our DFT code", "known_error": "In our tests on over 100 crystals, our DFT code's and VASP's mean charges of an element differed by 0.01 e in the median, and by about 0.3 e at most, in perchlorates, where our DFT code's match a calculation with all the electrons."}, "notes": ["Sites are numbered by element in the order of the structure's list, and are given only where an element's atoms differ by 0.05 e or more.", "A Bader charge is not an oxidation state: in a salt it's usually smaller, and in an alloy it also counts how the atoms share the space.", "Our own script averages the atoms' charges, and gives any maximum of the density on a bond between two like atoms of a non-metal or metalloid to those atoms.", "Electrons between the atoms, as in an electride, count as an atom's unless the density has a maximum there."], "values": {"mean_charges_e": {"Sc": 1.4, "P": -2.1}, "charges_of_unlike_sites_e": {"Sc1": 1.43, "Sc2": 1.36, "Sc3": 1.4}, "mean_basin_volumes_Å3": {"Sc": 12.6, "P": 28.3}}, "structure": {"cell": {"a": 6.948, "b": 3.773, "c": 14.422}, "sites": [["Sc", "4c", 0.0082, 0.25, 0.1033], ["Sc", "4c", 0.1625, 0.25, 0.723], ["Sc", "4c", 0.3645, 0.25, 0.9316], ["P", "4c", 0.1273, 0.25, 0.2941], ["P", "4c", 0.2557, 0.25, 0.5421]], "relaxed_in": "r²SCAN", "starting_structure": "a calculated one from the Materials Project"}, "ground_state": {"method": "r²SCAN", "program": "our DFT code", "energy_above_hull_meV_per_atom": 0, "magnetic_order": "none"}, "run_times": {"this_property": ["Our DFT code, r²SCAN single point with Bader charges (20 atoms, 252 k-points): 16 s on 16 vCPUs (AMD EPYC)."]}}